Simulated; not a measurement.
{"formula": "Li2TlRhF6", "space_group": "C2/c", "property": "orbital make-up of the electronic states", "method": {"name": "r²SCAN, with Löwdin's projections of the states", "program": "our DFT code", "known_error": "In our tests on 61 crystals, our DFT code and VASP agreed within 0.05 eV on a centre and 1 point on a share nine times in ten, but another choice of orbitals often changes a share by 10 to 60% of itself, and typically moves a centre by 0.1 eV, or by 0.3 for an early metal's d and 0.7 for a metal's p."}, "notes": ["Our DFT code projects the states on free atoms' orbitals, made orthogonal by Löwdin's method, and our own script averages over energy, so counts and shares are approximate.", "A shell's centre is the mean energy of the middle 80% of its filled states, over all its element's atoms, and its marks are the means around their 10% and 90% points. Its count includes its share of the bonds, so a formally empty shell has one too.", "What a shell has below the lowest energy that is counted, as in the 2s bands of N, O and F, is left out, so its count can be short.", "Energies are from the valence-band top, and states are counted down to −12 eV, or −17 for Tl 6s. A shell may have gaps between its marks, so its centre is a mean and needn't be a level. Weight in a distant band can pull a mark far out, and the centre too.", "The shares of the highest filled and the lowest empty state are means over any states that are degenerate with them. Those within 0.3 eV can differ, since a flatter band nearby can outweigh that state.", "The rest of the states lies in shells that aren't named, such as most elements' outer s, or in no orbital, as between the atoms. Most metals' empty p shells aren't projected on, so their neighbours' counts and shares take in part of that weight.", "These states are calculated without spin–orbit coupling, which would split Tl 6p.", "The remaining notes are on the crystal's structure and ground state.", "In our tests on compounds of Rh, Ir, Pd, Pt or Au with oxygen or a halogen, the gap in r²SCAN was typically 30 to 50% narrower than HSE06's, which may itself be too wide."], "values": {"filled_shells": {"Tl 6s": {"electrons_per_atom": 1.8, "centre_eV": -3.28, "lower_mark_eV": -6.1, "upper_mark_eV": -1.7}, "Tl 6p": {"electrons_per_atom": 0.4, "centre_eV": -4.18, "lower_mark_eV": -6.0, "upper_mark_eV": -1.1}, "Rh 4d": {"electrons_per_atom": 7.1, "centre_eV": -1.87, "lower_mark_eV": -6.1, "upper_mark_eV": -0.1}, "F 2p": {"electrons_per_atom": 5.6, "centre_eV": -4.32, "lower_mark_eV": -6.0, "upper_mark_eV": -2.7}}, "shares_within_0.3_eV_of_the_valence_band_top_percent": {"Rh 4d": 73, "F 2p": 24, "Tl 6s": 1, "Tl 6p": 1, "the rest": 1}, "shares_within_0.3_eV_of_the_conduction_band_bottom_percent": {"Rh 4d": 65, "F 2p": 25, "Tl 6p": 4, "the rest": 6}, "shares_of_the_highest_filled_state_percent": {"Rh 4d": 65, "F 2p": 30, "Tl 6s": 4, "the rest": 1}, "shares_of_the_lowest_empty_state_percent": {"Rh 4d": 63, "F 2p": 21, "Tl 6p": 9, "the rest": 7}}, "structure": {"cell": {"a": 8.328, "b": 10.577, "c": 6.081, "beta": 89.92}, "sites": [["Li", "8f", 0.1501, 0.1009, 0.329], ["Tl", "4e", 0, 0.4061, 0.25], ["Rh", "4e", 0, 0.8091, 0.25], ["F", "8f", 0.0585, 0.1864, 0.0642], ["F", "8f", 0.1502, 0.3278, 0.6686], ["F", "8f", 0.1559, 0.0555, 0.6679]], "relaxed_in": "r²SCAN", "starting_structure": "a calculated one from the Alexandria database"}, "ground_state": {"method": "r²SCAN", "program": "our DFT code", "energy_above_hull_meV_per_atom": 41, "magnetic_order": "none"}, "run_times": {"this_property": ["Our DFT code, r²SCAN single point with density of states (20 atoms, 4×4×4 k-mesh, 9×9×9 k-mesh for the density of states): 33 s on 16 vCPUs (Intel Xeon)."]}}